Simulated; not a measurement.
{"formula": "Nb3SeI6Br", "space_group": "P3m1", "property": "spin–orbit splittings at the band edges", "method": {"name": "r²SCAN with spin–orbit coupling", "program": "dft", "known_error": "In our tests on 11 semiconductors with no atom heavier than tellurium, r²SCAN's split-off energies were typically 5% under the measured ones (in Carrier and Wei, arXiv:cond-mat/0403409), while its gaps are usually too narrow, and its spin splittings have had only one test against measurement (Sakano et al., arXiv:1205.3005)."}, "notes": ["The bands, and so the gap, were made self-consistent with spin–orbit coupling, with no atom moved.", "Coordinates of k are in the reciprocal axes of the conventional cell."], "caution": "Some of these results are doubtful; see the notes after them.", "values": {"r²SCAN_gap_without_the_coupling_eV": 0.64, "r²SCAN_gap_with_the_coupling_eV": 0.58, "valence_top_at": "near k = (0, 0, 0.08)", "conduction_bottom_at": "Γ", "valence_spin_splitting_meV": 26, "valence_spin_splitting_coefficient_α_eV_Å": 0.18, "conduction_spin_splitting_meV": 0, "conduction_spin_splitting_coefficient_α_eV_Å": 0.06}, "structure": {"cell": {"a": 7.543, "c": 6.834}, "sites": [["Nb", "3d", 0.1321, 0.8679, 0], ["Se", "1a", 0, 0, 0.2701], ["I", "3d", 0.502, 0.498, 0.2308], ["I", "3d", 0.8304, 0.1696, 0.7284], ["Br", "1b", "1/3", "2/3", 0.811]], "relaxed_in": "r²SCAN+rVV10", "starting_structure": "a calculated one, made by putting other elements into a structure from the Materials Project or the Crystallography Open Database and relaxing it with the learned potential PET-OMat"}, "ground_state": {"method": "r²SCAN+rVV10", "program": "dft", "energy_above_hull_meV_per_atom": 18, "magnetic_order": "none"}, "notes_on_the_results": {"notes": ["r²SCAN's gap with the coupling, 0.58 eV, is well under HSE06's with spin–orbit coupling, 1.11, which can make the spin splittings many times too large.", "Without the coupling, neither edge is a threefold level that lies clear of the other bands, so no split-off energy is given.", "Spins at the valence edge: the band's two branches lie 26 meV apart. The edge lies 0.077 Å⁻¹ from Γ, where time reversal makes them meet, and 6.4 meV higher than the band there. Near Γ they part by 2αk, with a linear coefficient α of 0.18 eV Å along [0 0 1] and next to nothing across it. The two branches carry next to no spin.", "Spins at the conduction edge: the band's two branches lie within 1 meV of each other. Near Γ they part by 2αk, with a linear coefficient α of 0.06 eV Å across [0 0 1] and next to nothing along it. The spins circle round the point at right angles to k, in Rashba's pattern. Their component along any one axis makes up at most 50% of their squared length, with each direction of k weighted by its splitting squared. Rashba's pattern makes up 100% of the spins' squared length, with the same weights.", "The remaining notes are on the crystal's structure and ground state.", "At its size, the gap in r²SCAN+rVV10 is typically 20 to 40% too narrow, by our tests, and can be under half the real one."]}, "run_times": {"this_property": ["r²SCAN single point, 2 runs (11 atoms): 14 s (36 k-points) and 27 s (150 k-points) on 4 vCPUs (Intel Xeon).", "r²SCAN single point with band energies (11 atoms, 80 k-points, bands at 51 k-points): 14 s on 16 vCPUs (Intel Xeon).", "r²SCAN single point with band energies (11 atoms, 80 k-points, bands at 10 k-points): 20 s on 4 vCPUs (Intel Xeon).", "r²SCAN+SOC single point with band energies (11 atoms, 48 k-points, with a search for the band edges over many further k-points): 62 s on 16 vCPUs (Intel Xeon).", "Together these used 24 vCPU-minutes."]}}